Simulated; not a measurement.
{"formula": "Mn3FeP4", "space_group": "Pm", "property": "Bader charges", "method": {"name": "r²SCAN, with Bader's analysis of the density", "program": "our DFT code", "known_error": "In our tests on over 100 crystals, our DFT code's and VASP's mean charges of an element differed by 0.01 e in the median, and by about 0.3 e at most, in perchlorates, where our DFT code's match a calculation with all the electrons."}, "notes": ["Sites are numbered by element in the order of the structure's list, and are given only where an element's atoms differ by 0.05 e or more.", "A Bader charge is not an oxidation state: in a salt it's usually smaller, and in an alloy it also counts how the atoms share the space.", "Our own script averages the atoms' charges, and gives any maximum of the density on a bond between two like atoms of a non-metal or metalloid to those atoms.", "Electrons between the atoms, as in an electride, count as an atom's unless the density has a maximum there.", "The remaining notes are on the crystal's structure and ground state.", "r²SCAN puts the magnetic metals Cr, Fe and Co too low in energy beside many of their compounds, so one that has been made can seem unstable, most of all where that element is among its competing phases.", "r²SCAN can give a metal moments that are too large, or that the real one lacks, and can choose the wrong order."], "structure": {"cell": {"a": 5.198, "b": 3.183, "c": 5.83, "beta": 90.17}, "sites": [["Mn", "1a", 0, 0, 0], ["Mn", "1a", 0.4984, 0, 0.0947], ["Mn", "1b", 0.0085, 0.5, 0.6057], ["Fe", "1b", 0.5082, 0.5, 0.4905], ["P", "1a", 0.3099, 0, 0.7199], ["P", "1a", 0.8126, 0, 0.3755], ["P", "1b", 0.1856, 0.5, 0.2356], ["P", "1b", 0.6943, 0.5, 0.8642]], "relaxed_in": "r²SCAN", "starting_structure": "a calculated one from the Materials Project"}, "values": {"mean_charges_e": {"Mn": 0.69, "Fe": 0.45, "P": -0.63}, "charges_of_unlike_sites_e": {"Mn1": 0.68, "Mn2": 0.75, "Mn3": 0.65, "P1": -0.63, "P2": -0.6, "P3": -0.64, "P4": -0.66}, "mean_basin_volumes_Å3": {"Mn": 9.4, "Fe": 9.7, "P": 14.7}}, "ground_state": {"method": "r²SCAN", "program": "our DFT code", "energy_above_hull_meV_per_atom": 4, "magnetic_order": "antiferromagnetic"}, "run_times": {"this_property": ["Our DFT code, r²SCAN single point with Bader charges (16 atoms, 512 k-points, spin-polarised): 2.5 min on 16 vCPUs (AMD EPYC)."]}}